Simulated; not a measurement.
{"formula": "SrFeF6", "space_group": "R-3m", "property": "plasma frequency and Fermi velocity", "method": {"name": "r²SCAN+U (U = 2.5 eV on Fe)", "program": "The DFT code and BoltzTraP2 26.3.1", "known_error": "In our tests on 28 metals, its plasma frequencies missed the measured ones by 13% in the median and were mostly too high, most of all in the magnets Fe and FeSn, at 1.7 and 2.6 times the measured."}, "notes": ["BoltzTraP2 interpolated the bands from 248 irreducible k-points. The sums over the Fermi surface are at 300 K, without spin–orbit coupling. The plasma frequency is Drude's, unscreened. All electrons are taken to have one mean free path λ, which isn't calculated. Correlations that make electrons heavier are left out.", "These figures depend on the U, and this method can leave a real Mott insulator metallic.", "These are the figures of the magnetic order that is given, and can change much with that order.", "The remaining notes are on the crystal's structure and ground state.", "r²SCAN+U can choose the wrong magnetic order, or give one to a crystal that really has none."], "caution": "The crystal's structure or ground state is in some doubt; see the notes after the results.", "values": {"plasma_frequency_eV": 1.69, "rms_fermi_velocity_1e5_m_per_s": 2.1, "resistivity_times_mean_free_path_1e-16_ohm_m2": 37.2, "lowest_plasma_frequency_eV": 1.42, "highest_plasma_frequency_eV": 2.14, "resistivity_times_mean_free_path_along_best_axis_1e-16_ohm_m2": 24.6, "resistivity_times_mean_free_path_along_worst_axis_1e-16_ohm_m2": 50.0, "spin_polarisation_of_current_percent": 100}, "structure": {"cell": {"a": 7.169, "c": 6.764}, "sites": [["Sr", "3a", 0, 0, 0], ["Fe", "3b", 0, 0, 0.5], ["F", "18h", 0.1176, 0.8824, 0.6674]], "relaxed_in": "r²SCAN+U (U = 2.5 eV on Fe)", "starting_structure": "a calculated one, made by putting other elements into a structure from the Materials Project or the Crystallography Open Database and relaxing it with the learned potential PET-OMat"}, "ground_state": {"method": "r²SCAN+U", "program": "dft", "energy_above_hull_meV_per_atom": 11, "magnetic_order": "ferromagnetic", "kind_of_order_is_decided_in_this_method": false}, "notes_on_the_results": {"notes": ["The plasma frequency is 1.42 eV in the ab plane and 2.14 along c, with a root mean square of 1.69.", "The resistivity times λ is 50.0 × 10⁻¹⁶ Ω m² in the ab plane and 24.6 along c, with a harmonic mean of 37.2.", "The mean plasma frequency is 1.69 eV for the majority spin and 0.00 eV for the minority spin, which add in squares. In these sums the two spins have 0.31 and 0.00 states per eV and atom. With one relaxation time, the current's spin polarisation is 100%, in favour of the majority spin.", "The remaining notes are on the crystal's structure and ground state.", "The crystal lies 11 meV per atom above another structure of this formula, one built by analogy in space group P-1.", "The magnetic order is undecided, since the lowest states are too close to rank with confidence.", "The Fe ions lie on a symmetry axis and, by a rough count from the net moment, may have their d level partly filled. Uniform strains that split it led to no clearly lower state, but no run started from a Jahn–Teller distortion that alternates from ion to ion. So r²SCAN+U could have missed a gap that needs such a distortion, or an order of the orbitals or charges.", "The crystal comes out as a metal with its U, which suits insulators: a U favours moments, and an order of charges or orbitals that would open a gap can be missed."]}, "run_times": {"this_property": ["r²SCAN+U single point with band energies, 3 runs (8 atoms, 1,024 k-points, spin-polarised): from 11 s (bands at 94 k-points) to 19 s (bands at 320 k-points) on 16 vCPUs (AMD EPYC), summing to 48 s.", "BoltzTraP2, band interpolation and Boltzmann transport, 2 runs (8 atoms, 2 bands): 3 s (94 irreducible k-points) and 3 s (248 irreducible k-points) on 4 vCPUs (AMD EPYC).", "Together these used 13 vCPU-minutes."]}}